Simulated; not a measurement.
{"formula": "K3IrO4", "space_group": "I4/mmm", "property": "magnetic ground state among collinear orders", "method": {"name": "r²SCAN", "program": "The DFT code, and the DFT code for spin–orbit coupling, in r²SCAN's locally collinear form", "known_error": "On insulators without a U in our tests, it told rightly whether a magnet has a net moment or is an antiferromagnet in 124 of 135, missed measured ordered moments by 0.4 μB on average, and gave an order to 9 of 22 that really have none. Its competing phases and elements may have used any of our builds. Put on one zero, their energies agreed within 0.13 meV per atom in nine of ten, but about one magnetic run in fifty ended in another state."}, "notes": ["The moments are spins alone, and a site's is that within a sphere whose radius is about 0.4 of its atom's shortest bond. That holds only a third to three quarters of a 4d or 5d ion's spin.", "The values with spin–orbit coupling rest on a further run, with no atom moved and the spins started along c. All the others leave it out.", "The magnetic orders were compared without spin–orbit coupling, which is strong on Ir, and can change which is lowest."], "caution": "Some of these results are doubtful; see the notes after them.", "values": {"magnetic_order": "ferromagnetic", "kind_of_order_is_decided_in_this_method": false, "net_moment_μB_per_formula_unit": 2.0, "magnetisation_T": 0.17, "site_moments_μB": {"Ir": 0.66, "O": 0.22}, "with_spin_orbit": {"sizes_of_spin_moments_μB": {"Ir": 0.61, "O": 0.21}, "net_spin_moment_μB_per_formula_unit": 1.83}, "without_it_on_the_same_k_points": {"sizes_of_spin_moments_μB": {"Ir": 0.67, "O": 0.22}, "net_spin_moment_μB_per_formula_unit": 2.0}, "list_of_orders": [{"order": "spins opposed in half of the Ir–Ir pairs at 5.69 Å, half at 6.30 Å and all at 7.08 Å", "energy_meV_per_magnetic_atom": -0.2}, {"order": "spins opposed in half of the Ir–Ir pairs at 5.69 Å, all at 6.30 Å and all at 7.08 Å", "energy_meV_per_magnetic_atom": -0.1}, {"order": "spins opposed in half of the Ir–Ir pairs at 5.69 Å, all at 6.30 Å and none at 7.08 Å", "energy_meV_per_magnetic_atom": 0.0}, {"order": "parallel spins", "energy_meV_per_magnetic_atom": 0}, {"order": "spins opposed in all of the Ir–Ir pairs at 5.69 Å, none at 6.30 Å and none at 7.08 Å", "energy_meV_per_magnetic_atom": 0.8}]}, "structure": {"cell": {"a": 6.299, "c": 7.078}, "sites": [["K", "2a", 0, 0, 0], ["K", "4d", 0, 0.5, 0.25], ["Ir", "2b", 0, 0, 0.5], ["O", "8h", 0.2924, 0.2924, 0]], "relaxed_in": "r²SCAN", "starting_structure": "a calculated one from the Alexandria database"}, "ground_state": {"method": "r²SCAN", "program": "The DFT code, and the DFT code for spin–orbit coupling, in r²SCAN's locally collinear form", "energy_above_hull_meV_per_atom": 0}, "notes_on_the_results": {"notes": ["By their coarse meshes of k-points, the list's energies can be several meV off.", "The magnetic order is undecided, since the lowest states are too close to rank with confidence. One of them has opposed spins and no net moment, and the values are for another.", "No state is clearly lower than this one, of those found from seven collinear starts. The list's distances and energies, per Ir, are from rougher runs with fewer k-points, on the structure relaxed from parallel spins. With the full k-points, and relaxed only where that promised a gain, the best other state lies 0.2 meV per Ir lower. That is so slight that parallel spins are shown by convention. The gap depends on the order: in r²SCAN and on the same k-points, another state, with opposed spins and no net moment, has a gap that is 0.19 eV wider. The list leaves out further states, from +0.3 up.", "Without a U, the gap in r²SCAN of a compound with moments on an open d shell can be several times too narrow.", "The two runs' gaps are 0.28 eV with the coupling and 0.31 eV without it. The gap with the coupling is given as it stands, so its difference from the ground state's own gap includes the change of PAW data.", "With spin–orbit coupling, Ir's spin density can point many ways within each atom, and r²SCAN has no unique form for that. The run with it takes the locally collinear form, which follows the spin's direction at each point. The gap and Ir's spin can depend strongly on that choice, and on the code. The projected form, which is the DFT code's default and takes only the spin along one axis, tends to give narrower gaps, and the multicollinear form wider ones. None is known to be the most accurate.", "The integral of the spin density's size, whatever its direction, is 2.15 μB per formula unit with the coupling and 2.21 without it."]}}